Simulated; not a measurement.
{"material": "Cr(110) on ZnF₂(110) (rutile structure)", "family": "metal films on oxides and halides", "design": {"metal": "Cr(110)", "substrate": "ZnF2(110)"}, "interface": "Cr(110) on ZnF₂(110) (rutile structure)", "metal_structure": "bcc", "model": "A clean film on a clean face, at 0 K. It is strained to a common cell with at least six of its atoms to a layer, and never to a smaller one or a multiple of that, even where the two lattices match, so it usually meets the face at many different sites. The work of adhesion is the work to part them, or twice the metal's surface energy if that is less. The contact angle follows from it by the Young–Dupré equation.", "method": "r²SCAN+rVV10 with PAW at 450 eV, in our DFT code. The learned potential PET-MAD searched for the face's reconstruction and the film's placing, and DFT relaxed the lowest that it found, with the ceramic's lower half held and the film's outer layers rigid. There is no dipole correction. Each material's crystal and surface energy, and an insulator's band edges, were calculated once beforehand, and aren't among this design's timed runs.", "check_against_measurements": {"summary": "The work of adhesion was compared with published wetting, mostly read at second hand (Harding 1970, Ogino 1973, Li 1992, Gladkikh 2015, and others). Nearly all is of liquid drops, whose works were divided by 0.78, the median ratio of the liquids' measured tensions to the calculated surface energies. On 46 pairs, changes were 0.73 J/m² off, against 0.84 for predicting none, but changes of substrate alone were no better than predicting none, and Fe, Co and Ni on silica came out about 1 J/m² too low. So the least change is supported only for a change of metal. A single contact angle, fitted to all pairs, does better, at 0.60. Pairs that reacted in the laboratory were left out, though some are allowed here, such as Ti on MgO. The angle was not scored, and the height and the barrier are unchecked. Three pairs that were found later, on Y₂O₃ and BaTiO₃, were missed by 0.4 to 0.6 J/m², and leave those figures nearly as they are. Only 16 of the listed crystals were compared, so the rest are unchecked, as are films of Sb, Bi and compounds.", "properties": {"work of adhesion": {"bar": "missed, with an error in a change of 0.73 J/m² where at most 0.45 was allowed, and 73% of signs right where 80% were needed", "least_change_taken_as_resolved": "0.8 J/m²"}}, "failed": {"a work of adhesion's change between two substrates": "an error in a change of 0.68 J/m², against a bar of 0.45 and 0.60 for predicting no change"}}, "warnings": ["This method makes chromium far too magnetic, with 2.4 to 2.8 μB inside test films and a lattice constant of 2.945 Å in our DFT code, and 2.7 μB and 2.950 Å for the crystal in VASP, against a measured 0.62 μB and 2.884 Å (as quoted by Harris-Lee et al. 2021, arXiv:2103.02532). Held nonmagnetic, in cells of other strains, its surface energy was a quarter higher, and its work to part about 0.1 J/m² higher on three oxides and 1.0 higher on one nitride. So its values needn't be real chromium's.", "The pair was screened for reactions by a potential with no spin, which can miss this metal's."], "caution": "Some of these results are doubtful; see the notes after them.", "work_of_adhesion_J_per_m2": 1.21, "work_to_part_J_per_m2": 1.21, "work_to_part_before_sides_relax_J_per_m2": 2.48, "work_to_part_by_PET_MAD_J_per_m2": 1.13, "given_back_as_sides_relax_J_per_m2": {"film": 0.06, "ceramic": 1.2}, "contact_angle_degrees": 128, "metal_surface_energy_J_per_m2": 3.13, "ceramic_surface_energy_mean_of_both_faces_J_per_m2": 0.74, "first_layer_above_highest_ceramic_atom_angstrom": 1.56, "first_layer_to_nearest_ceramic_atom": {"Cr–F": {"least_angstrom": 1.98, "mean_angstrom": 2.58, "film_atoms": 10, "film_atoms_near_the_least": 5, "near_means_within_angstrom": 0.35}, "Cr–Zn": {"least_angstrom": 2.67, "mean_angstrom": 3.12, "film_atoms": 10, "film_atoms_near_the_least": 4, "near_means_within_angstrom": 0.35}}, "in_the_top_angstrom_of_a_cell_of_the_bare_face": "1 F", "area_angstrom2": 62.0, "film_principal_strains": [0.06, -0.047], "angle_as_laid_between_film_shortest_in_plane_bond_and_face_shortest_repeat_degrees": 31.2, "k_mesh": [4, 3, 1], "electron_barrier_with_HSE06_edges_eV": 1.41, "ceramic_HSE06_gap_on_its_mesh_eV": 6.19, "barrier_range_over_the_middle_atoms_eV": 2.33, "barrier_definition": "The bulk's HSE06 conduction edge, lined up on the electrostatic potential at the slab's middle atoms, less the slab's r²SCAN+rVV10 Fermi level. The range is the span of those atoms' line-ups. That span is between single sites of a thin, relaxed slab, and isn't the mean's error. In 173 test designs the innermost atoms alone moved the mean by at most about 0.25 eV.", "bulk_HSE06_and_r2SCAN_edges_seconds_on_16_CPUs": 20, "crystals": ["ZnF₂ is indexed in P42/mnm, with a = 4.683 Å, c = 3.118 Å, as DFT relaxed it. It started from the Crystallography Open Database's entry 2103615, which PET-MAD relaxed first."], "structure_relaxed_by_PET_MAD": {"cell_angstrom": [[-6.623, 3.118, 0.0], [-6.623, -6.237, 0.0], [0.0, 0.0, 27.896]], "elements": ["F", "F", "F", "F", "F", "F", "F", "F", "F", "Zn", "Zn", "Zn", "Zn", "Zn", "Zn", "F", "F", "F", "F", "F", "F", "F", "F", "F", "F", "F", "F", "Zn", "Zn", "Zn", "Zn", "Zn", "Zn", "F", "F", "F", "F", "F", "F", "F", "F", "F", "F", "F", "F", "Zn", "Zn", "Zn", "Zn", "Zn", "Zn", "F", "F", "F", "Cr", "Cr", "Cr", "Cr", "Cr", "Cr", "Cr", "Cr", "Cr", "Cr", "Cr", "Cr", "Cr", "Cr", "Cr", "Cr", "Cr", "Cr", "Cr", "Cr", "Cr", "Cr", "Cr", "Cr", "Cr", "Cr", "Cr", "Cr", "Cr", "Cr", "Cr", "Cr", "Cr", "Cr", "Cr", "Cr", "Cr", "Cr", "Cr", "Cr"], "positions_angstrom": [[-9.934, -3.122, 5.5], [-3.312, -0.003, 5.5], [-9.934, -0.003, 5.5], [-5.395, -4.679, 6.632], [-5.395, 1.558, 6.632], [-5.395, -1.56, 6.632], [-7.851, -1.56, 6.632], [-7.851, -4.679, 6.632], [-7.851, 1.558, 6.632], [-6.623, -3.12, 6.827], [-6.623, 3.117, 6.827], [-6.623, -0.001, 6.827], [-9.934, -1.562, 6.641], [-3.312, 1.556, 6.641], [-3.312, -1.562, 6.641], [-9.934, -3.12, 8.071], [-3.311, -0.001, 8.071], [-9.934, -0.001, 8.071], [-6.623, -3.119, 8.789], [-0.0, -0.0, 8.789], [-6.623, -0.0, 8.789], [-8.628, -1.559, 10.085], [-8.628, -4.678, 10.085], [-2.005, -1.559, 10.085], [-11.24, -1.559, 10.085], [-4.617, 1.559, 10.085], [-4.617, -1.559, 10.085], [-9.934, -3.118, 10.085], [-3.311, 0.0, 10.085], [-3.311, -3.118, 10.085], [-6.623, -1.559, 10.085], [-6.623, -4.678, 10.085], [-6.623, 1.559, 10.085], [-6.623, -3.12, 11.368], [-6.621, 3.095, 11.497], [-6.628, 0.023, 11.503], [-9.97, -3.123, 12.156], [-3.3, -0.005, 12.076], [-3.267, -3.103, 12.149], [-5.222, -4.688, 13.597], [-5.293, 1.563, 13.541], [-5.304, -1.595, 13.525], [-8.014, -1.559, 13.602], [-7.932, -4.641, 13.531], [-7.93, 1.552, 13.563], [-6.61, -3.125, 14.347], [0.011, 0.038, 13.477], [-6.617, -0.044, 13.488], [-9.928, -1.55, 13.312], [-3.286, 1.543, 13.295], [-3.32, -1.545, 13.309], [-9.991, -3.292, 15.029], [-3.294, 0.002, 14.609], [-3.278, -2.984, 14.975], [-8.514, 0.585, 16.527], [-12.734, -1.355, 16.565], [-16.598, -3.174, 16.587], [-13.791, 1.264, 16.579], [-11.424, -3.827, 16.516], [-6.077, 0.254, 16.607], [-9.928, -1.614, 16.589], [-13.807, -3.457, 16.593], [-11.44, 0.794, 16.489], [-15.054, -0.87, 16.485], [-13.268, -4.728, 18.441], [-10.629, -0.378, 18.346], [-14.615, -2.216, 18.38], [-11.912, 2.123, 18.39], [-9.274, -2.834, 18.351], [-7.982, -0.642, 18.403], [-11.923, -2.573, 18.396], [-9.298, 1.826, 18.342], [-13.26, -0.048, 18.45], [-17.235, -1.927, 18.341], [-8.631, 0.573, 20.313], [-12.605, -1.298, 20.313], [-16.578, -3.169, 20.313], [-13.929, 1.197, 20.313], [-11.28, -3.792, 20.313], [-5.982, 0.261, 20.314], [-9.956, -1.61, 20.314], [-13.929, -3.481, 20.314], [-11.28, 0.885, 20.314], [-15.254, -0.986, 20.314], [-13.267, -4.728, 22.396], [-10.618, -0.362, 22.396], [-14.592, -2.233, 22.396], [-11.942, 2.132, 22.396], [-9.293, -2.857, 22.396], [-7.969, -0.674, 22.396], [-11.942, -2.545, 22.396], [-9.293, 1.821, 22.396], [-13.267, -0.05, 22.396], [-17.24, -1.922, 22.396]]}, "structure_relaxed_by_DFT": {"cell_angstrom": [[-6.623, 3.118, 0.0], [-6.623, -6.237, 0.0], [0.0, 0.0, 27.896]], "elements": ["F", "F", "F", "F", "F", "F", "F", "F", "F", "Zn", "Zn", "Zn", "Zn", "Zn", "Zn", "F", "F", "F", "F", "F", "F", "F", "F", "F", "F", "F", "F", "Zn", "Zn", "Zn", "Zn", "Zn", "Zn", "F", "F", "F", "F", "F", "F", "F", "F", "F", "F", "F", "F", "Zn", "Zn", "Zn", "Zn", "Zn", "Zn", "F", "F", "F", "Cr", "Cr", "Cr", "Cr", "Cr", "Cr", "Cr", "Cr", "Cr", "Cr", "Cr", "Cr", "Cr", "Cr", "Cr", "Cr", "Cr", "Cr", "Cr", "Cr", "Cr", "Cr", "Cr", "Cr", "Cr", "Cr", "Cr", "Cr", "Cr", "Cr", "Cr", "Cr", "Cr", "Cr", "Cr", "Cr", "Cr", "Cr", "Cr", "Cr"], "positions_angstrom": [[-9.934, -3.122, 5.5], [-3.312, -0.003, 5.5], [-9.934, -0.003, 5.5], [-5.395, -4.679, 6.632], [-5.395, 1.558, 6.632], [-5.395, -1.56, 6.632], [-7.851, -1.56, 6.632], [-7.851, -4.679, 6.632], [-7.851, 1.558, 6.632], [-6.623, -3.12, 6.827], [-6.623, 3.117, 6.827], [-6.623, -0.001, 6.827], [-9.934, -1.562, 6.641], [-3.312, 1.556, 6.641], [-3.312, -1.562, 6.641], [-9.934, -3.12, 8.071], [-3.311, -0.001, 8.071], [-9.934, -0.001, 8.071], [-6.623, -3.119, 8.789], [-0.0, -0.0, 8.789], [-6.623, -0.0, 8.789], [-8.628, -1.559, 10.085], [-8.628, -4.678, 10.085], [-2.005, -1.559, 10.085], [-11.24, -1.559, 10.085], [-4.617, 1.559, 10.085], [-4.617, -1.559, 10.085], [-9.934, -3.118, 10.085], [-3.311, 0.0, 10.085], [-3.311, -3.118, 10.085], [-6.623, -1.559, 10.085], [-6.623, -4.678, 10.085], [-6.623, 1.559, 10.085], [-6.621, -3.118, 11.328], [-6.614, 3.108, 11.463], [-6.632, 0.01, 11.462], [-9.973, -3.106, 12.087], [-3.305, -0.002, 12.025], [-3.264, -3.118, 12.083], [-5.219, -4.655, 13.487], [-5.28, 1.561, 13.393], [-5.302, -1.616, 13.405], [-8.017, -1.592, 13.496], [-7.936, -4.613, 13.404], [-7.953, 1.554, 13.403], [-6.613, -3.125, 14.22], [0.01, 0.034, 13.558], [-6.625, -0.037, 13.556], [-9.928, -1.55, 13.273], [-3.288, 1.552, 13.229], [-3.325, -1.548, 13.242], [-10.024, -3.286, 14.896], [-3.284, 0.008, 14.531], [-3.251, -2.983, 14.86], [-8.519, 0.596, 16.404], [-12.672, -1.329, 16.489], [-16.598, -3.175, 16.507], [-13.85, 1.223, 16.505], [-11.401, -3.826, 16.397], [-5.971, 0.258, 16.475], [-9.942, -1.623, 16.54], [-13.943, -3.485, 16.465], [-11.342, 0.794, 16.406], [-15.176, -0.9, 16.407], [-13.268, -4.731, 18.539], [-10.616, -0.361, 18.548], [-14.607, -2.235, 18.542], [-11.922, 2.129, 18.549], [-9.291, -2.864, 18.551], [-7.962, -0.668, 18.548], [-11.948, -2.557, 18.542], [-9.292, 1.809, 18.534], [-13.262, -0.053, 18.55], [-17.242, -1.914, 18.535], [-8.629, 0.571, 20.628], [-12.603, -1.3, 20.628], [-16.576, -3.171, 20.628], [-13.928, 1.194, 20.628], [-11.278, -3.795, 20.628], [-5.98, 0.259, 20.628], [-9.954, -1.612, 20.628], [-13.928, -3.483, 20.628], [-11.278, 0.883, 20.628], [-15.252, -0.988, 20.628], [-13.265, -4.73, 22.71], [-10.616, -0.365, 22.71], [-14.59, -2.236, 22.71], [-11.941, 2.13, 22.71], [-9.292, -2.86, 22.71], [-7.967, -0.677, 22.71], [-11.941, -2.548, 22.71], [-9.292, 1.818, 22.71], [-13.265, -0.053, 22.71], [-17.239, -1.924, 22.71]]}, "notes_on_the_results": {"warnings": ["The ceramic's top, from which the height is taken, is at its highest F, and 0.23 Å above the bare face's. Of the atoms in its outer 1 Å, 2 of 3 F have risen by 0.19 to 0.23 Å, 1 of 1 Zn has risen by 0.88 Å and 1 of 3 F has sunk by 0.14 Å."]}, "run_times": ["search of a film's placings with PET-MAD (94 atoms): 79 s on 16 vCPUs (AMD EPYC).", "r²SCAN+rVV10 relaxation of a slab in our DFT code, 6 runs (40 to 94 atoms): 31 to 933 s each on 16 vCPUs (AMD EPYC, Intel Xeon).", "r²SCAN+rVV10 levels of a slab in our DFT code (94 atoms): 102 s on 16 vCPUs (AMD EPYC)."]}